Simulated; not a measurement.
{"step": "Al(CH3)2ClI* + TiI3* → Ti(CH3)I3* + Al(CH3)ClI*", "face": "Al₃Ti(110)", "about": "Part of a network of reactions for the thermal atomic layer deposition of Al3Ti on itself. The slab was cut from the crystal at rev-vdW-DF2's lattice (a = 3.833, c = 8.610 Å), and is 8.1 Å thick, with its lowest 57% of atoms held and Al outermost. In rev-vdW-DF2 it had the lowest surface energy of 23 endings of 9 low-index faces that aren't polar, each in its smallest cell, at chemical potentials midway between those of the film's equilibria with its two neighbouring solids. In rev-vdW-DF2's tests of this slab with Cl, CO and an adatom, a finer k-mesh than the energies' moved an energy of adsorption by up to 0.03 eV (1.9%), a wider cell (where the site was the same) by 0.007 eV (0.5%), and more held layers by 0.07 eV (4.5%), where the percentages are of those energies' mean size.", "method": "Plane-wave PAW DFT in our DFT code. rev-vdW-DF2 made the structures and vibrations, from starts that learned potentials proposed, and r²SCAN+rVV10, optB88-vdW and RPBE are single points on those structures. optB88-vdW is close kin to rev-vdW-DF2, so their agreement shows little, and RPBE has no dispersion, so it binds large fragments too weakly. A star marks what is adsorbed. Each fragment is alone in its cell on a clean face, where a film that grows is crowded and rough. Energies are electronic, with no zero-point energy unless they say so. The slab is Al66Ti18, with its lowest 48 atoms held, in a cell of 1.40 nm² by 27.5 Å, with a dipole correction. Its k-mesh is 2×2 shifted for structures and 3×3 shifted for energies, which are extrapolated from a Gaussian smearing of 0.2 eV. Each energy had a search for lower electronic states. rev-vdW-DF2's also tested for a magnet, and the other methods have spin only where it found one. Wavenumbers are with the slab held still, so by the reduced mass the stretch of a bond to one of its atoms is too low, by up to about half where that atom is much the lighter. Reactants and products are each at their lowest found, and apart, from runs that aren't among those timed here. Atoms count as bonded within 1.22 times the sum of their covalent radii plus 0.1 Å, and hollows of different stacking aren't told apart.", "search": "The learned potential PET-MAD began 18 scans and 40 guesses with the bonds half made, and refined the lowest, which it also tried at 24 other places. Another learned potential climbed from 32 copies of the lowest tops. DFT tried 4 of the lowest paths, and a lower one may exist. Moves between sites and conformers are taken to be faster than the step. One calculator jumped between all these structures, which is the likely cause of any warning on its trajectory's energy.", "known_errors": ["Against 15 barriers of small molecules on Ru, Rh, Ir and NiAl, derived from measurements (three are those of functionals that match molecular beams, one of them RPBE), the mean absolute error was 0.41 eV (46% of the mean size) in rev-vdW-DF2, 0.50 (55%) in r²SCAN+rVV10, 0.35 (39%) in optB88-vdW and 0.16 (18%) in RPBE. On average rev-vdW-DF2 put the 7 from the gas 0.56 eV (77%) too low, the 5 splittings on the surface 0.29 eV (31%) too low and the 3 recombinations 0.28 eV (22%) too high. In rev-vdW-DF2, 29 differences between them of over 0.2 eV (0.87 on average) were 58% off, and 86% had the right sign. So rev-vdW-DF2 missed our pass mark (0.2 eV and 25%, with differences under 50% off and 85% right in sign). RPBE met it. Trends between faces are barely tested. No measured case had a halogen, a precursor or a large ligand, or was on Mo or a silicide.", "In all 26 whole reactions that were checked against tabulated enthalpies (of metal halides, carbonyls and RuO₄), all four methods put the way from the gaseous precursor to the film too far uphill, by a mean 1.6 to 1.9 eV a molecule (47% to 57% of the mean size). Their spread doesn't show this error, and how it's shared among the steps is unknown.", "A random 162 steps were searched again on PET-MAD alone, about three times as hard and from another seed. In rev-vdW-DF2 its top was over 0.1 eV lower (about 14% of a typical barrier) in 24, and that much higher in 11. Only 10 of the lower ones were converged saddles that lead to the products, and those were at most 0.5 eV lower.", "As a test of the program alone, VASP made r²SCAN+rVV10 single points on the same structures for 1099 steps of smaller fragments without spin. Its barriers differed from our DFT code's by a mean 0.004 eV (0.6% of their mean size), and by at most 0.03."], "outcome": "On the lowest proposed path DFT couldn't converge this step's saddle, so the barrier is only an estimate, which may be too high or too low. The top is no stationary point: DFT relaxed it with its reacting coordinates held where PET-MAD's path was highest, and with springs on any other bond within the adsorbate that was about to part. ", "reaction_energy_eV": {"rev-vdW-DF2": -0.42, "r²SCAN+rVV10": -0.52, "optB88-vdW": -0.29, "RPBE": -0.07, "range": "0.45 eV, 138% of their mean size (0.23 eV without RPBE)", "signs": "agree"}, "in_rev-vdW-DF2": {"apart": {"Al(CH3)2ClI*": "Cl to 1 Al; I to 1 Al", "TiI3*": "Ti to 4 Al and 1 Ti; I to 1 Al (×2); I to 2 Al", "Al(CH3)ClI*": "Al to 4 Al and 1 Ti; Cl to 1 Al; I to 1 Al", "Ti(CH3)I3*": "Ti to 4 Al and 1 Ti; C to 1 Al; I to 1 Al (×3)"}, "at_the_top": {"bonds_to_the_slab_Å": {"C2–Al(s)": [2.14], "Ti12–Al(s)": [2.77, 2.96, 3.05, 3.09], "Ti12–Ti(s)": [2.79], "I13–Al(s)": [2.76], "I14–Al(s)": [2.72], "I15–Al(s)": [2.82]}, "own_bonds_Å": {"Al1–C6": 1.94, "Al1–Cl10": 2.12, "Al1–I11": 2.5, "C2–Ti12": 2.34, "Ti12–I13": 2.9, "Ti12–I14": 2.89, "Ti12–I15": 2.86}, "bader_charge_e": -1.52, "bader_charges_e": {"Al1": 2.19, "C2": -0.71, "C6": -0.74, "Cl10": -0.83, "I11": -0.72, "Ti12": 1.11, "I13": -0.62, "I14": -0.64, "I15": -0.61}, "work_function_eV": {"clean": 4.3, "with_it": 4.13}, "d_band_centre_of_the_bonded_atoms_when_clean_eV": 1.23, "moment_of_the_cell_μB": 0.41, "largest_move_of_a_slab_atom_Å": 0.14, "wavenumbers_cm-1": "20i 10 18 19 26 33 38 38 57 65 72 79 85 95 99 106 119 141 155 161 189 198 207 265 284 340 398 480 586 651 653 663 699 1184 1208 1322 1380 1396 1399 2798 2897 2941 2990 3010 3036", "structure_Å": "Al1 0.00 0.00 4.04; C2 1.17 -3.06 2.26; H3 1.70 -3.54 3.11; H4 0.10 -3.22 2.45; H5 1.41 -1.99 2.39; C6 1.16 -1.00 5.24; H7 1.26 -0.45 6.19; H8 2.16 -1.11 4.80; H9 0.76 -2.00 5.45; Cl10 0.61 1.92 3.38; I11 -2.29 -0.73 3.38; Ti12 2.58 -4.80 1.57; I13 4.55 -3.01 2.72; I14 4.26 -6.82 2.79; I15 0.46 -6.40 2.64; Al(s) 1.27 -2.82 0.14; Ti(s) 2.66 -4.93 -1.22; Al(s) 1.28 -7.09 0.03; Al(s) 4.04 -2.76 0.01; Al(s) 4.03 -7.09 0.09"}}, "doubts": ["Some of these results are doubtful; see the notes after them."], "notes_on_the_results": {"doubts": ["Ti(CH3)I3* has a moment in r²SCAN+rVV10 that differs from rev-vdW-DF2's by over 2 μB, so that energy may include the slab's own magnetism.", "The top has a moment in r²SCAN+rVV10 that differs from rev-vdW-DF2's by over 2 μB, so that energy may include the slab's own magnetism."]}, "run_times": ["a search for a fragment's poses with the learned potential PET-MAD (95 atoms): 676 s on 16 vCPUs (Intel Xeon).", "a search for a step's saddles with the learned potential PET-MAD (99 atoms): 2,223 s on 16 vCPUs (AMD EPYC).", "rev-vdW-DF2 search for a saddle and its ends in our DFT code, with the learned potential PET-MAD choosing the steps, 2 runs (99 atoms): 741 to 5,190 s each on 16 vCPUs (AMD EPYC).", "rev-vdW-DF2 relaxation of a slab in our DFT code (84 atoms): 22 s on 16 vCPUs (AMD EPYC).", "rev-vdW-DF2 single point on a slab in our DFT code, with a search for lower electronic states, 3 runs (84 to 99 atoms): 15 to 319 s each on 16 vCPUs (AMD EPYC).", "r²SCAN+rVV10 single point on a slab in our DFT code, with a search for lower electronic states, 2 runs (84 to 99 atoms): 85 to 1,250 s each on 16 vCPUs (AMD EPYC).", "optB88-vdW single point on a slab in our DFT code, with a search for lower electronic states, 2 runs (84 to 99 atoms): 29 to 323 s each on 16 vCPUs (AMD EPYC, Intel Xeon).", "RPBE single point on a slab in our DFT code, with a search for lower electronic states, 2 runs (84 to 99 atoms): 21 to 579 s each on 16 vCPUs (AMD EPYC, Intel Xeon).", "searches for saddles and their ends with a learned potential, and not DFT (99 atoms): 46 s on one shared H100.", "rev-vdW-DF2 force constants of an adsorbate by finite differences in our DFT code, 3 runs (99 atoms): 643 to 1,666 s each on 16 vCPUs (AMD EPYC, Intel Xeon)."]}